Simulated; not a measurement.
{"film": "amorphous In–Hf oxide (In:Hf = 5:1)", "defect": "a proton", "series": "Protons in whole cells of amorphous oxides, from film to film", "method": "Plane-wave PAW DFT in our DFT code, at the one k-point (¼, ¼, ¼) and at the film's own fixed lattice. r²SCAN found the structures, with the middle of a smooth cutoff at 330 eV in the searches and then at 540 eV. HSE06, DD-PBE0 and HISS are single points at those structures, at 510 eV. DD-PBE0 has 1/ε∞ = 0.243 of exact exchange, by the film's calculated ε∞, and HISS is a double range-separated hybrid. An even number of electrons was relaxed without spin, and then tested for a lower magnetic state in r²SCAN, but not in the hybrids. \"HSE06, relaxed\" has each structure converged again in HSE06. The search alone was at the k-point (½, ½, ½). A site is named by the metals about its O in the perfect film. The proton was relaxed from three starts on every O, and from more on the lower ones, with no anneal of the film. The hydride was relaxed in holes throughout the cell, and again about the lowest. A minimum or a hop wasn't kept if its atoms that move over 0.5 Å are 20 or more, and form a chain across the cell, and so join their own images. A glass can relax for good when it's disturbed. So at low or limiting minima the defect was undone and the film relaxed, and any gain of over 0.05 eV was added back there, and at each minimum that is nearer to that film than to the first. That test can miss a gain, so a low site may still owe some of its depth to one. It can also find a gain that a form hadn't taken, which puts that form too high. At −1, H was also searched throughout the cell as a hydroxyl beside two electrons that metals trap, mostly by drawing two metals together as the O between them made way, or by making room for a lone pair on any Sn, Sb or Ge. That search was at (¼, ¼, ¼), and passed over any form whose undoing left the glass itself lower. Each such form has its own correction for images. It had no hops, so how fast it arises is unknown. The table's energies are r²SCAN single points at 540 eV on the search's structures. An O's lowest minimum may also be one that the search for hops came upon, and the low sites were searched hardest. The cell's lowest were relaxed again at 540 eV. A formation energy has the Fermi level at the same method's conduction edge, with the atoms at rest, counts O from ½O₂ and H from ½H₂, and has Kumagai and Oba's correction for a charge's images, as the mean over the cell's converged structures at that charge. The level is the Fermi level at which the lowest forms that were found at the two charges tie, wherever they lie in the cell. It's counted from that edge, so one in the gap is negative. Lengths, charges and harmonic wavenumbers are r²SCAN's. A metal counts as bonded to O and to H within 2.65 and 2.45 Å for In and 2.75 and 2.45 Å for Hf. A bond to O is broken or made if it passes that by 0.15 Å on both sides.", "film's_making": "The film is modelled by 6 cubic and periodic cells of 155 atoms, with no surface and no hydrogen of their own. They're fully oxidised (In at +3, Hf at +4), so no cation dopes them, and they have no carriers. A learned potential cooled each from a melt, at 30 K/ps from 1,900 to 700 K, at no pressure. Its cations began mixed at random, and cells so small can't show whether they would separate. 5 more of this film's cells were dropped for beginning to crystallise. r²SCAN relaxed the cells to zero pressure, though a cube keeps a shear stress, mostly of 1 to 2 GPa, and aged them: it put a vacancy (neutral, and +2) or a proton at each O, or a hydride beside each metal atom, relaxed, undid that and relaxed again, and kept forms that were over 0.04 eV lower with no O–O or metal–metal bond. A wider search can still find lower ones. A sputtered or ALD film isn't made so, and its structure may differ.", "known_errors": "The following tests are of the same methods in amorphous In–Ga–Zn oxides, and not in this film. In six cells of different compositions, r²SCAN's search for the proton went on with more starts at every O and about 70% more hops, which lowered the lowest site in one, by 0.06 eV. An anneal by a learned potential, of 32 ps at up to 900 K, then led to a deeper site in two, by 0.12 and 0.18 eV (9 and 15% of the long-range barrier), or in all six, by up to 0.5, if changes that span the cell count. None of those cells was of lowered density. Some of a site's depth in a hybrid may be a gain of the film's that r²SCAN lacks. The remaining tests were of defects at single sites in such films. Forms in five compositions were relaxed again in cells eight times as large, in r²SCAN at the lower cutoff and with no new search. Some bare vacancies then gave their electrons to the band, and fell by 0.4 to 1.5 eV (30% of r²SCAN's gap or more), so the small cell can hold forms that a film wouldn't. They were all three neutral ones whose filled level lay within 0.3 eV of the conduction edge, three of 13 from there to 0.7, and seven of nine at +1 within 0.6, but none of 13 deeper forms. With electrons kept at the defect, 39 levels moved by 0.05 eV (root mean square; 4% of that gap), and 81 formation energies by 0.06, but 20 others, in which more than five atoms move over 0.5 Å, by 0.18 (15%). At the same structures, 16 r²SCAN levels differed in VASP by 0.04 eV, and 40 formation energies by 0.07 (root mean squares; 3 and 5% of the gap). From each method's conduction edge, 29 levels lay on average 0.57 eV higher in r²SCAN than in the RPA with G₀W₀'s edge, and 0.40 higher in HSE06 (19 and 14% of G₀W₀'s gap). DD-PBE0's and HISS's differed from the RPA's by 2 and 5% of it (root mean squares), though their gaps are 17% wider. Those tests were made before the hydroxyl was searched at −1. With about twice the starts its energy stayed within 0.05 eV at 17 of 24 sites, fell at six, by up to 0.3 eV (about 25% of r²SCAN's gap), and rose at one, by 0.4. A site then also starts from the whole cell's other minima, which lowered about one in eight, by a median of 0.3 eV and up to 1.2. Others may be missed by as much. In cells eight times as large, 20 forms with two electrons trapped beside one H were relaxed again too. Five of the nine whose filled level lay over r²SCAN's conduction edge or within 0.3 eV of it gave them to the band, but none of 11 deeper ones. With their electrons kept, their levels moved by 0.05 eV (root mean square; 3% of r²SCAN's gap). With the hydroxyl, 13 r²SCAN levels differed in VASP by 0.02 eV (2% of the gap), and 11 lay on average 0.57 eV over the RPA's, HSE06's 0.36 over, DD-PBE0's 0.04 under and HISS's 0.06 over (19, 12, 1 and 2% of G₀W₀'s gap). The correction for images puts its whole charge at the H, which by a model of two point charges lowers its level by about 0.02 eV.", "lab_check": "Nothing that this method gives for defects in this film has been checked against measurements. Against six measured amorphous oxides with Sn or Mg, HSE06's gaps were on average 31% too narrow, and HISS's and DD-PBE0's 12 and 15% off (root mean squares). What follows is of the same method in oxides of In, Ga and Zn alone. We found no measured thermodynamic level or formation energy of this defect in an amorphous film, so those and their trends with composition are unchecked. r²SCAN and HSE06 make H a shallow donor in crystalline ZnO, In₂O₃ and β-Ga₂O₃, as H or muonium is observed to be, while DD-PBE0 and HISS put its (+1/−1) level 0.3 eV under β-Ga₂O₃'s conduction edge. In dense amorphous InGaZnO₄ each method makes the lowest H⁺ stabler than the lowest H⁻ up to the conduction edge, in all eight cells, and in HSE06 no neutral atom was stable at any of 58 sites, as measured carriers and muons imply. A hydroxyl beside two trapped electrons, which was searched after that check, is stabler than the cell's lowest H⁺ at the edge in one of them in DD-PBE0 and HISS, and in none in r²SCAN or HSE06. With no bar set, H⁻'s filled level there (at the 50 or so sites where it stood out from the valence band) was on average 27% shallower in HSE06 than a measured state that grows with H but may be OH's, and 3 to 6% deeper in HISS and DD-PBE0. Five of hydrogen's harmonic wavenumbers in crystalline ZnO and In₂O₃ were 5.3% from measured ones in r²SCAN (root mean square, with the stretches' anharmonicity taken out), which just misses our bar of 5%. HSE06's gap of amorphous InGaZnO₄ is 21% under measured ones, and DD-PBE0's and HISS's are 8 to 9% over.", "cell": {"name": "cell 6", "atoms": "In50 Hf10 O95", "side_Å": 12.53, "film's_density_g/cm³": 7.47, "defects_per_cm³": "5e+20"}, "table_in_r²SCAN": {"columns": "the O and its metals; and at its lowest minimum, H's distances to that O and to the next in Å, the furthest move of an atom of the film in Å, and the energy. Energies are in eV, over the table's lowest.", "rows": ["60 In2Hf 1.035 1.45 0.3 1.09", "61 In2Hf 0.981 1.88 0.4 0.61", "62 In2Hf 1.040 1.45 0.2 0.66", "63 In2Hf 1.016 1.44 0.6 0.00", "64 In4 0.986 1.85 0.4 1.64", "65 In4 1.027 1.48 0.7 0.99", "66 In2Hf2 0.986 1.71 1.9 0.71", "67 In3Hf 0.970 2.25 1.6 1.32", "68 In4 0.969 2.03 0.7 0.69", "69 In4 1.052 1.44 0.7 1.33", "70 InHf2 1.059 1.40 0.8 1.05", "71 In3 0.977 1.86 0.9 0.44", "72 In4 1.004 1.69 0.8 1.18", "73 In3Hf 0.987 1.73 0.7 1.27", "74 In2Hf 0.994 1.67 0.3 0.87", "75 In2Hf 1.016 1.63 0.2 1.00", "76 In3 0.975 1.85 0.6 0.90", "77 In4 0.998 1.74 0.3 1.89", "78 In3Hf 0.970 2.08 0.7 0.90", "79 In3Hf 0.983 1.80 0.7 1.23", "80 In4 0.989 1.68 1.9 0.59", "81 In3Hf 0.984 1.75 0.3 1.44", "82 In3Hf 0.996 1.57 0.7 1.49", "83 In2Hf2 1.020 1.57 0.3 1.60", "84 In3Hf 0.971 1.88 0.6 1.41", "85 In3Hf 0.992 1.98 0.5 1.49", "86 In4 0.983 2.08 0.3 1.44", "87 In3 0.990 1.85 0.6 1.53", "88 In2Hf 0.968 2.18 0.2 0.76", "89 In3Hf 1.022 1.51 0.4 1.12", "90 In4 1.001 1.61 0.5 1.14", "91 In4 0.976 2.00 0.5 1.64", "92 In3Hf 0.975 2.11 0.5 1.37", "93 In4 1.006 1.57 0.3 1.71", "94 In3Hf 0.977 2.01 0.5 1.05", "95 In3Hf 0.979 2.08 0.5 1.38", "96 In2Hf2 0.974 1.90 2.1 0.69", "97 In2Hf 1.044 1.43 0.2 0.65", "98 In3 0.965 2.18 0.3 0.85", "100 In4 1.029 1.44 0.6 1.83", "101 In2Hf 1.033 1.53 0.3 1.02", "102 In2Hf2 1.037 1.51 0.3 0.74", "103 InHf2 0.965 2.41 0.2 1.05", "105 In4 0.977 2.13 0.5 1.38", "106 In4 0.984 1.74 0.6 1.45", "107 In4 0.986 1.89 0.3 1.45", "108 In2Hf 0.979 1.98 0.3 1.26", "109 In2Hf 1.019 1.62 0.3 1.01", "110 In2Hf2 1.050 1.51 0.9 1.04", "111 In3 0.988 1.84 0.2 0.71", "112 In4 1.007 1.68 0.7 1.64", "113 In2Hf 1.030 1.46 0.4 0.70", "114 In2Hf2 0.987 1.75 0.3 1.22", "115 In3Hf 0.971 2.16 0.4 1.41", "116 In4 0.976 1.94 0.5 1.23", "117 In4 0.986 1.78 0.4 1.35", "118 In4 0.973 2.00 0.6 1.12", "119 In3Hf 1.052 1.43 0.2 1.18", "120 In4 0.995 1.63 0.5 2.41", "121 In3Hf 1.009 1.55 0.7 1.37", "122 In3Hf 0.982 1.64 0.7 1.13", "123 In4 1.006 1.64 0.6 1.58", "124 In2Hf 1.020 1.52 0.3 1.38", "125 In4 0.980 1.81 0.5 0.85", "126 In4 1.082 1.31 0.9 1.09", "127 In4 0.997 1.74 0.9 0.56", "128 In3Hf 0.975 2.17 0.3 1.17", "129 In4 1.028 1.55 0.5 0.83", "130 In3Hf 1.007 1.53 0.8 0.94", "131 In2Hf 0.992 1.74 0.4 0.22", "132 In4 1.000 1.75 0.6 1.31", "133 In3Hf 0.987 1.66 0.5 1.12", "134 In3Hf 0.988 1.63 0.4 0.98", "135 In4 0.967 2.04 0.4 1.47", "136 In3Hf 1.010 1.59 0.5 1.22", "137 In3Hf 0.985 1.62 0.7 1.17", "138 In4 0.984 1.79 0.4 1.29", "139 In4 1.003 1.72 0.3 1.75", "140 In4 1.030 1.52 0.7 0.42", "141 In2Hf2 1.067 1.40 0.5 1.15", "142 In3Hf 1.016 1.64 0.7 1.39", "143 In2Hf2 1.017 1.66 0.6 0.89", "144 In2Hf2 0.975 1.87 0.6 1.06", "145 In4 1.018 1.52 0.3 1.54", "146 In3 0.968 2.09 0.2 1.01", "147 In4 0.977 1.96 0.6 1.09", "148 In4 1.003 1.69 0.5 1.74", "149 In2Hf 0.992 1.70 0.2 0.79", "150 In4 0.993 1.67 0.5 0.82", "152 In2Hf2 0.989 1.70 0.7 0.86", "153 In4 0.975 2.06 0.3 1.45", "154 In4 0.971 2.01 0.3 1.04"], "mean_eV": 1.14, "standard_deviation_eV": 0.38, "mean_by_metals_eV": {"In2Hf": "0.80 at 15 sites", "In3": "0.91 at 6 sites", "In2Hf2": "1.00 at 10 sites", "In3Hf": "1.24 at 23 sites", "In4": "1.30 at 36 sites"}}, "O_on_which_no_minimum_was_kept": {"In3Hf": 3}, "cell's_gap_eV": {"r²SCAN": 1.57, "HSE06": 2.51, "DD-PBE0": 3.14, "HISS": 3.43, "HSE06, relaxed": 2.55}, "lowest_at_charge_+1": [{"site": "O 63 (In2Hf)", "its_metals_in_the_perfect_film_(and_how_many_O_each_has)": "Hf at 1.97 Å (6 O), In at 2.11 Å (5 O), In at 2.36 Å (6 O)", "hydrogen_is": "a hydroxyl", "hydrogen": [{"nearest_O_Å": 1.015, "next_O_Å": 1.44, "between_those_O_Å": 2.45, "nearest_O's_metals": "Hf at 2.04 Å (6 O), In at 2.14 Å (5 O)", "Bader_charge_e": 0.63}], "H's_wavenumbers_cm⁻¹": [2650, 1272, 1001], "film's_change": {"furthest_move": "O by 0.56 Å", "move_over_0.5_Å": "1 O", "bonds_broken": "1 In–O"}, "atoms_within_3.5_Å_xyz": "H 0.00 0.00 0.00; O 0.72 0.18 0.69; O -0.96 -0.08 -1.06; In -1.80 1.70 -0.04; Hf 2.41 -0.91 0.36; In 0.38 -0.43 -2.65; In 1.53 2.14 0.88; O 0.00 2.79 -0.31; O -1.78 1.01 2.08; O 2.03 -1.39 -1.62; In -1.99 -1.82 -1.30; O 1.34 1.36 -2.35; O 1.41 -2.73 0.60; O 2.97 0.58 1.74", "formation_energy_eV": {"r²SCAN": -1.38, "HSE06": -1.35, "DD-PBE0": -1.06, "HISS": -1.11, "HSE06, relaxed": -1.29}}, {"site": "O 131 (In2Hf)", "its_metals_in_the_perfect_film_(and_how_many_O_each_has)": "Hf at 2.05 Å (6 O), In at 2.12 Å (6 O), In at 2.40 Å (6 O)", "hydrogen_is": "a hydroxyl", "hydrogen": [{"nearest_O_Å": 0.992, "next_O_Å": 1.74, "between_those_O_Å": 2.68, "nearest_O's_metals": "In at 2.15 Å (6 O), Hf at 2.20 Å (6 O)", "Bader_charge_e": 0.6}], "H's_wavenumbers_cm⁻¹": [3188, 1100, 880], "film's_change": {"furthest_move": "O by 0.40 Å", "bonds_broken": "1 In–O"}, "atoms_within_3.5_Å_xyz": "H 0.00 0.00 0.00; O 0.19 -0.14 0.96; O 0.17 0.74 -1.57; In -1.00 1.50 1.68; Hf 1.82 -0.34 -1.85; Hf 1.97 1.03 1.53; O -2.26 1.49 0.06; O 2.51 1.06 -0.41; O 0.88 -2.19 -1.58; O 0.76 2.72 0.80; In 1.09 2.64 -1.30; O -2.50 -1.91 0.18; In -0.85 -3.05 -0.59; O 2.59 -0.82 2.01; O -0.30 -3.05 1.44; In -1.98 1.95 -2.04", "formation_energy_eV": {"r²SCAN": -1.16, "HSE06": -1.13, "DD-PBE0": -0.83, "HISS": -0.88, "HSE06, relaxed": -1.08}}], "lowest_H⁻_at_charge_−1,_from_147_starts": [{"hydrogen_is": "H on metal", "hydrogen": [{"nearest_O_Å": 2.493, "its_metals": "In at 1.89 Å (5 O), In at 2.00 Å (4 O), In at 2.26 Å (5 O)", "Bader_charge_e": -0.5}], "H's_wavenumbers_cm⁻¹": [1412, 975, 849], "film's_change": {"furthest_move": "O by 0.87 Å", "move_over_0.5_Å": "1 O", "bonds_broken": "2 In–O", "bonds_made": "1 In–O"}, "atoms_within_3.5_Å_xyz": "H 0.00 0.00 0.00; In -0.39 -1.78 -0.48; In -1.01 1.49 -0.88; In 2.05 0.79 0.53; O 0.47 1.03 2.22; O 1.14 2.09 -0.83; O 1.28 -1.17 -1.88; O -2.48 0.77 0.42; O -0.86 -1.85 1.67; O -2.04 -1.09 -1.60; In -1.58 0.00 2.35; O 2.59 -1.16 0.98; O -0.66 0.88 -2.81; In 1.87 0.87 -2.57; O -0.92 3.34 0.11", "formation_energy_eV": {"r²SCAN": 1.09, "HSE06": 0.92, "DD-PBE0": 0.63, "HISS": 0.47, "HSE06, relaxed": 0.89}}, {"hydrogen_is": "H on metal", "hydrogen": [{"nearest_O_Å": 2.474, "its_metals": "In at 1.85 Å (5 O), In at 1.90 Å (6 O)", "Bader_charge_e": -0.46}], "H's_wavenumbers_cm⁻¹": [1632, 872, 630], "film's_change": {"furthest_move": "O by 1.41 Å", "move_over_0.5_Å": "2 O", "bonds_broken": "3 In–O", "bonds_made": "1 In–O and 1 Hf–O"}, "atoms_within_3.5_Å_xyz": "H 0.00 0.00 0.00; In -1.02 0.07 -1.55; In 0.16 0.65 1.78; O 1.65 -1.31 1.29; O 0.59 1.37 -2.08; O -2.10 0.90 1.24; O -0.13 -2.10 -1.74; O -0.86 -1.16 2.44; O 0.09 2.65 1.16; In 1.51 -2.54 -0.39; O -2.69 -1.01 -0.89; In -2.59 -1.11 1.31; In -1.07 3.08 -0.55; In 2.67 0.98 -1.78; O -2.44 1.83 -1.51; O 2.64 -1.24 -1.80", "formation_energy_eV": {"r²SCAN": 1.17, "HSE06": 1.05, "DD-PBE0": 0.75, "HISS": 0.62, "HSE06, relaxed": 1.01}}], "level_(+1/−1)_with_H⁻_alone_at_−1,_from_the_conduction_edge_eV": {"r²SCAN": 1.24, "HSE06": 1.14, "DD-PBE0": 0.84, "HISS": 0.79, "HSE06, relaxed": 1.09}, "methods_agree_on_its_sign": true, "lowest_hydroxyls_beside_two_trapped_electrons_at_charge_−1,_from_264_starts": [{"hydrogen_is": "a hydroxyl", "hydrogen": [{"nearest_O_Å": 0.977, "next_O_Å": 2.03, "between_those_O_Å": 2.92, "nearest_O's_metals": "Hf at 2.25 Å (6 O), In at 2.40 Å (6 O)", "Bader_charge_e": 0.58}], "trapped_electrons": {"of_the_highest_filled_level": "In with 4 O has 19% (and gains 0.59 e), In with 4 O has 12% (and gains 0.33 e)", "closest_of_those_metals": "In–In at 2.83 Å, against 3.80 in the perfect film"}, "H's_wavenumbers_cm⁻¹": [3527, 899, 774], "film's_change": {"furthest_move": "O by 1.13 Å", "move_over_0.5_Å": "2 O and 3 In", "bonds_broken": "4 In–O", "bonds_made": "2 In–O"}, "atoms_within_3.5_Å_xyz": "H 0.00 0.00 0.00; O 0.12 0.11 -0.96; O 0.77 -0.03 1.88; O -1.72 1.78 0.71; Hf 2.33 -0.28 -1.16; O -1.92 -1.69 0.83; O 1.50 -2.21 -0.86; In -0.43 1.68 2.30; In -1.71 -0.71 -2.29; O 2.67 1.34 0.07; In -0.28 -2.99 0.04; In -1.42 2.34 -1.39; In -3.27 0.04 0.70; O -3.00 0.83 -1.25; Hf 2.41 1.17 2.14", "formation_energy_eV": {"r²SCAN": 0.47, "HSE06": 0.2, "DD-PBE0": -0.09, "HISS": -0.1, "HSE06, relaxed": 0.16}, "notes": ["Here, in r²SCAN, the highest filled level lies over the conduction edge or within 0.3 eV of it, so in a larger cell the band may take its electrons.", "The film doesn't go back once this form is undone, but in r²SCAN stays 0.47 eV over where it began, which could hide a gain of its own."]}, {"hydrogen_is": "a hydroxyl", "hydrogen": [{"nearest_O_Å": 0.994, "next_O_Å": 1.57, "between_those_O_Å": 2.51, "nearest_O's_metals": "In at 2.16 Å (5 O), In at 2.23 Å (6 O), In at 2.30 Å (7 O)", "Bader_charge_e": 0.63}], "trapped_electrons": {"of_the_highest_filled_level": "In with 4 O has 20% (and gains 0.62 e), In with 5 O has 17% (and gains 0.46 e)", "closest_of_those_metals": "In–In at 2.69 Å, against 3.13 in the perfect film"}, "H's_wavenumbers_cm⁻¹": [3086, 1097, 958], "film's_change": {"furthest_move": "O by 2.93 Å", "move_over_0.5_Å": "2 O", "bonds_broken": "5 In–O", "bonds_made": "3 In–O"}, "atoms_within_3.5_Å_xyz": "H 0.00 0.00 0.00; O -0.71 -0.69 0.09; O 1.10 0.86 -0.72; O -1.34 1.73 1.15; In -1.38 -0.89 -1.96; O 1.19 -0.22 2.37; In -0.07 -2.77 0.55; O 1.79 -2.15 -0.47; Hf 2.73 -0.32 -0.73; In -1.27 2.37 -0.92; In -2.73 -0.17 1.07; O -2.71 0.89 -0.90; In -0.09 1.43 2.76; In 1.94 2.67 -0.14; O -1.91 -2.20 1.59; O -1.47 -2.93 -1.14; In 0.66 0.09 -3.41", "formation_energy_eV": {"r²SCAN": 0.59, "HSE06": 0.37, "DD-PBE0": 0.07, "HISS": 0.09, "HSE06, relaxed": 0.29}, "notes": ["The film doesn't go back once this form is undone, but in r²SCAN stays 1.79 eV over where it began, which could hide a gain of its own."]}, {"hydrogen_is": "a hydroxyl", "hydrogen": [{"nearest_O_Å": 0.98, "next_O_Å": 1.74, "between_those_O_Å": 2.72, "nearest_O's_metals": "Hf at 2.10 Å (8 O), In at 2.11 Å (5 O)", "Bader_charge_e": 0.61}], "trapped_electrons": {"of_the_highest_filled_level": "In with 4 O has 20% (and gains 0.58 e), In with 5 O has 17% (and gains 0.52 e)", "closest_of_those_metals": "In–In at 2.96 Å, against 3.86 in the perfect film"}, "H's_wavenumbers_cm⁻¹": [3339, 1110, 888], "film's_change": {"furthest_move": "O by 1.86 Å", "move_over_0.5_Å": "4 O and 1 In", "bonds_broken": "6 In–O", "bonds_made": "1 In–O and 2 Hf–O"}, "atoms_within_3.5_Å_xyz": "H 0.00 0.00 0.00; O -0.02 -0.31 0.93; O 0.17 0.64 -1.61; O -0.15 2.26 0.53; O 0.04 -2.18 -1.10; In 1.58 1.94 -0.78; In 0.06 -2.41 1.13; Hf 0.18 1.10 2.47; O -2.70 0.07 -0.31; In -1.67 1.95 -0.91; In 1.86 -1.13 -1.64; O 2.20 1.30 1.21; In -1.99 -1.64 -1.24; O -1.96 1.21 2.18; In 3.05 -0.66 1.03; O -2.01 -2.53 0.85; In -2.69 -0.77 1.97; O -0.67 -0.76 3.33", "formation_energy_eV": {"r²SCAN": 0.7, "HSE06": 0.55, "DD-PBE0": 0.25, "HISS": 0.35, "HSE06, relaxed": 0.5}}], "that_level_with_the_lower_of_H⁻_and_a_hydroxyl_beside_two_trapped_electrons_eV": {"r²SCAN": 0.93, "HSE06": 0.77, "DD-PBE0": 0.48, "HISS": 0.51, "HSE06, relaxed": 0.72}, "methods_agree_on_that_one's_sign": true, "note_on_it": "In r²SCAN it rests on a shallow trap, whose electrons the band may take in a larger cell.", "notes": ["The defect was undone at 54 minima of charge +1, and the film gained under 0.05 eV at each."], "run_times": ["rough r²SCAN relaxations of a search, in our DFT code, 146 runs (155 to 156 atoms): 72 to 2,893 s each on 4 vCPUs (AMD EPYC, Intel Xeon).", "r²SCAN single points at the search's sites, with the search for lower states, in our DFT code, 4 runs (156 atoms): 102 to 147 s each on one H100.", "r²SCAN relaxation and single point, in our DFT code, 13 runs (155 to 156 atoms): 258 to 1,500 s each on 8 vCPUs (AMD EPYC, Intel Xeon).", "single points in HSE06, DD-PBE0, HISS, with the search for lower states, in our DFT code, 21 runs (155 to 156 atoms): 42 to 71 s each on one H100.", "HSE06 relaxation and single point, in our DFT code, 11 runs (155 to 156 atoms): 23 to 51 s each on one H100.", "single points in r²SCAN, HSE06, DD-PBE0, HISS, with the search for lower states, in our DFT code (155 atoms): 130 s on one H100.", "single points in HSE06, with the search for lower states, in our DFT code (155 atoms): 38 s on one H100.", "the whole cell's rough r²SCAN force constants, by finite differences, in our DFT code, 13 runs (156 atoms): 128 to 198 s each on one H100.", "r²SCAN saddle search and single point, in our DFT code, 10 runs (156 atoms): 263 to 1,611 s each on 8 vCPUs (AMD EPYC, Intel Xeon).", "HSE06 saddle search and single point, in our DFT code, 10 runs (156 atoms): 31 to 70 s each on one H100.", "the molecule H₂ in each method, in our DFT code (2 atoms): 69 s on one H200.", "r²SCAN force constants by finite differences, in our DFT code, 8 runs (156 atoms): 344 to 1,151 s each on 8 vCPUs (Intel Xeon)."]}